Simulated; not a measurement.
{"formula": "Ga2SiS", "space_group": "I-42d", "property": "point defect", "of": {"defect": "S on Si's site"}, "method": {"name": "DD-RSH-CAM supercell at one k-point, with the atoms held where r²SCAN left them after a search in PBEsol, and corrected for its size", "program": "VASP 6.6.1, with our DFT code for the band gap and the permittivities, and pydefect 0.10.1 for the correction"}, "notes": ["Charges from +2 to 0 were calculated, in a supercell of 48 atoms whose images lie 10.4 Å apart. There, at one mean-value k-point, away from Γ, VASP relaxed eight defect structures with PBEsol, and then, with r²SCAN, the best at each charge that the defect held. A relaxation stops, often at its first step in the second functional, once it is predicted to gain under 4 meV more in the first or 8 meV in the second, and that gain is counted. One that runs out of steps may have up to 50 meV left. The size correction (after Kumagai and Oba) uses a static permittivity of 13.5 to 14.8 by axis.", "VASP then ran DD-RSH-CAM on four of the defect's structures and on the perfect cell, with the atoms held. Those are the states that were stable in r²SCAN or might become so, and the hybrid hasn't tested any other charge. The valence-band top is the perfect cell's highest level, moved by r²SCAN's step from its k-point to the true top, and the gap of 2.1 eV is DD-RSH-CAM's by our DFT code. DD-RSH-CAM's share of exact exchange falls from 100% at short range to 10% at long range, which is the inverse of the crystal's electronic permittivity, and is half way between at 0.4 Å.", "Only the nearest neighbours are listed, so longer bonds may be left out.", "The remaining notes are on the crystal's structure and ground state.", "The gap in r²SCAN is typically 20 to 30% too narrow, by our tests."], "caution": "Some of these results are doubtful; see the notes after them.", "structure": {"cell": {"a": 5.536, "c": 11.236}, "sites": [["Ga", "8d", 0.2392, 0.25, 0.125], ["Si", "4a", 0, 0, 0], ["S", "4b", 0, 0, 0.5]], "relaxed_in": "r²SCAN", "starting_structure": "a calculated one from the Alexandria database"}, "values": {"host_band_gap_eV": 2.12, "stable_charges": [2, 0], "further_charges_may_be_stable": true, "transition_levels": [{"charges": "+2/0", "above_valence_band_eV": 1.52, "below_conduction_band_eV": 0.6}]}, "ground_state": {"method": "r²SCAN", "program": "our DFT code", "energy_above_hull_meV_per_atom": 51, "magnetic_order": "none"}, "notes_on_the_results": {"notes": ["As the Fermi level rises through the gap, the defect's charge goes from +2 to 0. (+2/0) lies 1.52 eV above the valence-band top and 0.60 eV below the conduction-band bottom. It takes more than one electron at once (negative U), and there the charge +1 lies 0.15 eV higher. No negative state was found to be stable in the gap.", "Counting from the valence-band top, the study from r²SCAN's energies, in HSE06's gap of 2.1 eV, has (+2/0) at 1.45 eV. That puts (+2/0) 0.66 eV below HSE06's conduction-band bottom.", "At a charge of +2, it has 4 Ga at 2.48 Å, where Si had 4 Ga at 2.38 Å. At a charge of 0, it has 4 Ga at 2.33 to 2.73 Å, where Si had 4 Ga at 2.38 Å, and lies 0.5 Å off the site.", "No run was made at a negative charge, since the search stops where PBEsol shows no level of the defect's own for more electrons, so such a state isn't ruled out."], "on_the_method": {"known_error": "This sort of defect wasn't checked systematically, but donors' levels deeper than 0.1 eV were 0.4 eV from measured ones on average, and anion vacancies' 0.2 eV."}}, "run_times": {"this_property": ["Our DFT code, r²SCAN DFPT permittivity and Born charges with their ground state (8 atoms, 5×5×5 k-mesh, 9×9×9 k-mesh for the density and further k-points of its own for the field's response): 36 s on 16 vCPUs (AMD EPYC).", "Our DFT code, RPA@r²SCAN dielectric matrix at one q-point with its ground state (8 atoms, 4 k-points, 718 empty bands, 150 eV screening cutoff): 14 s on 16 vCPUs (AMD EPYC).", "Our DFT code, DD-RSH-CAM single point (8 atoms, 75 k-points): 25 s on 16 vCPUs (AMD EPYC).", "Our DFT code, DD-RSH-CAM's screened stand-in single point with band energies (8 atoms, 75 k-points, bands at 2 k-points): 42 s on 16 vCPUs (AMD EPYC).", "Our DFT code, r²SCAN single point (8 atoms, 75 k-points): 6 s on 4 vCPUs (AMD EPYC).", "Our DFT code, HSE06 single point with band energies (8 atoms, 75 k-points, bands at 2 k-points): 42 s on 16 vCPUs (AMD EPYC).", "Our DFT code, r²SCAN single point with band energies (8 atoms, 147 k-points, bands at 4 k-points): 6 s on 4 vCPUs (Intel Xeon 6975P-C).", "Our DFT code, r²SCAN DFPT Γ-point phonons, permittivity and Born charges with their ground state (8 atoms, 5×5×5 k-mesh, 9×9×9 k-mesh for the density and further k-points of its own for the field's response): 46 s on 16 vCPUs (AMD EPYC).", "pydefect, finite-size charge corrections, 13 runs: 2 to 3 s each on 4 vCPUs, summing to 33 s.", "Its runs, timed or not, include those on the perfect crystal, and the semilocal search for the defect's structures."]}}